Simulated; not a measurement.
{"formula": "K6HgBr8", "space_group": "R-3", "property": "Bader charges", "method": {"name": "r²SCAN+rVV10, with Bader's analysis of the density", "program": "our DFT code", "known_error": "In our tests on over 100 crystals, our DFT code's and VASP's mean charges of an element differed by 0.01 e in the median, and by about 0.3 e at most, in perchlorates, where our DFT code's match a calculation with all the electrons."}, "notes": ["Sites are numbered by element in the order of the structure's list, and are given only where an element's atoms differ by 0.05 e or more.", "A Bader charge is not an oxidation state: in a salt it's usually smaller, and in an alloy it also counts how the atoms share the space.", "Our own script averages the atoms' charges, and gives any maximum of the density on a bond between two like atoms of a non-metal or metalloid to those atoms.", "The values leave out spin–orbit coupling.", "The remaining notes are on the crystal's structure and ground state.", "The gap of a halide in r²SCAN+rVV10 is typically 25 to 35% too narrow, by our tests."], "structure": {"cell": {"a": 9.537, "c": 19.033}, "sites": [["K", "18f", 0.0166, 0.4003, 0.9218], ["Hg", "3a", 0, 0, 0], ["Br", "6c", 0, 0, 0.3418], ["Br", "18f", 0.0094, 0.2485, 0.0862]], "relaxed_in": "r²SCAN+rVV10", "starting_structure": "a calculated one from the Alexandria database"}, "values": {"mean_charges_e": {"K": 0.84, "Hg": 0.77, "Br": -0.73}, "charges_of_unlike_sites_e": {"Br1": -0.84, "Br2": -0.69}, "mean_basin_volumes_Å3": {"K": 21.5, "Hg": 21.2, "Br": 41.0}}, "ground_state": {"method": "r²SCAN+rVV10", "program": "our DFT code", "energy_above_hull_meV_per_atom": 40, "magnetic_order": "none"}, "notes_on_the_results": {"notes": ["The basins leave out 4% of the cell, where the density is under 0.001 electrons per bohr³."]}, "run_times": {"this_property": ["Our DFT code, r²SCAN+rVV10 single point with Bader charges (15 atoms, 80 k-points): 13 s on 16 vCPUs (Intel Xeon)."]}}